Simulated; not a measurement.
{"formula": "VCr3", "space_group": "Cmcm", "property": "electric field gradients and quadrupole couplings", "method": {"name": "r²SCAN", "program": "dft", "known_error": "In our tests on 74 crystals, none a known magnet or with a U, 83 quadrupole couplings lay typically 10% from the measured ones, but small ones can be far off, and in four salts with nearly degenerate d orbitals Fe's Mössbauer splittings were mostly 1.6 to 3 times too large."}, "notes": ["The gradients are for atoms at rest. Vzz is the tensor's principal value of largest size. A coupling is the size of eQVzz/h, for the isotope's tabulated quadrupole moment Q (Stone, IAEA, INDC(NDS)-0833, 2021). A site's number counts its element's sites in the structure's order.", "The gradients are those of the magnetic state, whose order, uneven filling of the orbitals or slight distortion can give a site a gradient or an asymmetry that the structure's symmetry forbids. Where it makes a site's atoms differ, the largest is given. An NQR line leaves out the hyperfine field of that order, which would split it.", "The remaining notes are on the crystal's structure and ground state.", "r²SCAN puts the magnetic metals Cr, Fe and Co too low in energy beside many of their compounds, so one that has been made can seem unstable, most of all where that element is among its competing phases.", "r²SCAN can give a metal moments that are too large, or that the real one lacks, and can choose the wrong order."], "caution": "Some of these results are doubtful; see the notes after them.", "structure": {"cell": {"a": 5.925, "b": 8.338, "c": 4.168}, "sites": [["V", "4c", 0, 0.1224, 0.25], ["Cr", "4c", 0, 0.6251, 0.25], ["Cr", "8g", 0.2491, 0.375, 0.25]], "relaxed_in": "r²SCAN", "starting_structure": "a calculated one from the Open Quantum Materials Database"}, "values": {"sites": {"V": {"Vzz_1e21_V_per_m2": 0.21, "asymmetry": 0.46, "Vzz_axis": "along b", "isotope": "51V", "quadrupole_coupling_size_MHz": 0.26, "highest_NQR_line_MHz": 0.055}, "Cr1": {"Vzz_1e21_V_per_m2": -0.52, "asymmetry": 0.06, "isotope": "53Cr", "quadrupole_coupling_size_MHz": 1.9, "highest_NQR_line_MHz": 0.949}, "Cr2": {"Vzz_1e21_V_per_m2": -0.16, "asymmetry": 0.76, "isotope": "53Cr", "quadrupole_coupling_size_MHz": 0.563, "highest_NQR_line_MHz": 0.307}}}, "ground_state": {"method": "r²SCAN", "program": "dft", "energy_above_hull_meV_per_atom": 27, "magnetic_order": "ferrimagnetic"}, "notes_on_the_results": {"notes": ["At V, a coarser mesh of k-points changes the gradient by 7%.", "By Löwdin's projections, V's d orbitals hold 3.94 electrons, and dxy + dx²−y² − (dxz + dyz)/2 − dz² is +0.03, with z along the axis of Vzz. These counts move charge from anions to cations, so they compare only between sites with like neighbours, and to about 0.03 electron. A positive imbalance makes Vzz more positive, but uneven p orbitals, which aren't counted, often outweigh it.", "At Cr1 and Cr2, a coarser mesh of k-points may change the gradient by up to a quarter, or by 0.04 × 10²¹ V/m² where it is small."]}, "run_times": {"this_property": ["r²SCAN single point with electric field gradients, 2 runs (8 atoms, spin-polarised): 65 s (1,936 k-points) and 2.0 min (3,920 k-points) on 16 vCPUs (AMD EPYC).", "r²SCAN single point (8 atoms, 864 k-points, spin-polarised): 41 s on 16 vCPUs (AMD EPYC).", "Together these used 61 vCPU-minutes."]}}